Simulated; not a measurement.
{"formula": "Rb4AuOBr", "space_group": "I4mm", "property": "Bader charges", "method": {"name": "r²SCAN+rVV10, with Bader's analysis of the density", "program": "our DFT code", "known_error": "In our tests on over 100 crystals, our DFT code's and VASP's mean charges of an element differed by 0.01 e in the median, and by about 0.3 e at most, in perchlorates, where our DFT code's match a calculation with all the electrons."}, "notes": ["A Bader charge is not an oxidation state: in a salt it's usually smaller, and in an alloy it also counts how the atoms share the space.", "Our own script averages the atoms' charges, and gives any maximum of the density on a bond between two like atoms of a non-metal or metalloid to those atoms.", "The values leave out spin–orbit coupling."], "caution": "The crystal's structure or ground state is in some doubt; see the notes after the results.", "structure": {"cell": {"a": 5.392, "c": 17.101}, "sites": [["Rb", "2a", 0, 0, 0], ["Rb", "2a", 0, 0, 0.3122], ["Rb", "4b", 0, 0.5, 0.1545], ["Au", "2a", 0, 0, 0.7972], ["O", "2a", 0, 0, 0.1554], ["Br", "2a", 0, 0, 0.5149]], "relaxed_in": "r²SCAN+rVV10", "starting_structure": "a calculated one from the Alexandria database"}, "values": {"mean_charges_e": {"Rb": 0.79, "Au": -0.82, "O": -1.49, "Br": -0.85}, "mean_basin_volumes_Å3": {"Rb": 29.2, "Au": 54.0, "O": 19.3, "Br": 49.7}}, "ground_state": {"method": "r²SCAN+rVV10", "program": "our DFT code", "energy_above_hull_meV_per_atom": 34, "magnetic_order": "none"}, "notes_on_the_results": {"notes": ["The basins leave out 3% of the cell, where the density is under 0.001 electrons per bohr³.", "The remaining notes are on the crystal's structure and ground state.", "In our tests on compounds of Rh, Ir, Pd, Pt or Au with oxygen or a halogen, so narrow a gap in r²SCAN+rVV10 was typically 45 to 65% narrower than HSE06's, which may itself be too wide."]}, "run_times": {"this_property": ["Our DFT code, r²SCAN+rVV10 single point with Bader charges (7 atoms, 147 k-points): 25 s on 4 vCPUs (Intel Xeon)."]}}